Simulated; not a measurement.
{"material": "amorphous SiO₂/largely crystalline HfO₂ with an oxide layer of 50% La and 50% Ta", "family": "dipole layers between amorphous silica and largely crystalline hafnia", "design": {"dopant": "La", "codopant": "Ta", "share": 50}, "added_cations_1e14_per_cm2": {"La": 3.63, "Ta": 3.63}, "method": "Learned potentials made this structure. NEP89 quenched the two films, and PET-MAD relaxed them, and then, with every mass set to 25 u, melted the middle of the stack at 5000 K, held it at 3200 K for 4.5 ps, cooled it to 1400 K in 9 ps and then to 100 K, and relaxed it. r²SCAN at 500 eV (PAW, Γ point, dipole correction) then relaxed it for up to 12 steps, towards 0.12 eV/Å. Atoms tagged 0 stayed where the potentials put them, and those tagged 2 moved as one body. The undoped stacks' and crystalline oxides' values were calculated beforehand in the DFT code, with the same PAW files. A threshold shift is the vacuum step of a blank, which is the same stack with a layer of HfO₂, less this stack's.", "check_against_measurements": "This method missed its check: for six elements, differences between mean shifts were 0.32 V off, where 0.25 was allowed and predicting no change gives 0.44. That supports a large change's direction, and not its size. The other quantities are unchecked.", "limits": "There is no silicon channel, gate metal or fixed charge, and the layer was put at the interface by hand. The potentials have no explicit long-range electrostatics. PET-MAD's energies favour large dipoles more than r²SCAN's do, so it probably exaggerates differences between layers. The slab's free faces can set its gap. The melt's height is fixed by an assumed volume for each oxide, which the added thickness mostly repeats.", "note": "This is one small glass. Its step scatters from glass to glass by 0.6 to 1.2 V, depending on the layer, so only the mean of many is a prediction. A state's shares are as the DFT code divides it among the atoms, and another division would give other shares.", "zero_of_the_shifts": "The blank only adds HfO₂ to HfO₂, which should shift nothing, yet its vacuum step lies 0.26 ± 0.05 V from that of the stack with no layer, for an unknown cause. So the zero of these shifts is unsure by about that much, and those from the blank were mostly more negative than the measured ones.", "threshold_shift_of_all_cells_V": {"mean": -0.384, "standard_error": 0.066, "cells": 128, "mean_from_the_stack_with_no_layer": -0.119}, "r2SCAN": {"vacuum_step_hafnia_less_silica_eV": -0.632, "slab_gap_eV": 3.939, "highest_filled_state_shares": {"Si": 0.0, "O": 0.95, "Hf": 0.04, "Ta": 0.01, "La": 0.0}, "lowest_empty_state_shares": {"Si": 0.0, "O": 0.32, "Hf": 0.16, "Ta": 0.28, "La": 0.24}, "threshold_shift_V": -0.973, "largest_force_left_eV_per_angstrom": 0.116, "dopants": {"La": {"effective_coordination_number": 5.07, "oxygen_bond_angstrom": 2.399, "share_of_its_oxygens_on_Si": 0.35, "share_of_its_oxygens_on_Hf": 0.5}, "Ta": {"effective_coordination_number": 4.62, "oxygen_bond_angstrom": 1.913, "share_of_its_oxygens_on_Si": 0.12, "share_of_its_oxygens_on_Hf": 0.53}}, "Si_O_Si_bridges": 44, "oxygens_on_one_Si": 8, "O_O_bonds": 0}, "structure_from_the_learned_potentials": {"cell_angstrom": [10.5, 10.5, 30.0], "elements": "Si Si O O Si O O Si O Si Si Si O O O O Si Si O O O O Si O O O O O Si O Si O O O O O Si O Si O Si O O O O O O O O O Si O Si Si Si Si O Si O O O O O Si Si O O O O O O Si O Hf O Hf O O O O O O O O O Hf O Hf Hf O O O O O O Hf Hf O Hf Hf O O O O O O Hf Hf O Hf Hf Hf O O Hf O Hf O O Hf O Hf O O Hf Hf O Hf O O O O O O Hf O O O O Hf O Hf O O Ta La O O O O La O O O Ta La O Ta O Ta O La O O O O O O", "tags": "011000010001101000101101010110100101011010111000000101110001111011010101222121111121211212211212111121122221112122212222222212112221112211221111111111111111111111111111", "positions_angstrom": [[4.136, 7.156, 6.489], [4.888, 7.474, 14.188], [7.855, 2.03, 10.917], [8.192, 3.64, 8.807], [0.783, 10.255, 6.141], [3.46, 0.611, 9.173], [5.888, 6.121, 8.708], [4.003, 6.274, 11.718], [10.328, 5.417, 8.086], [1.398, 2.364, 6.635], [1.23, 7.497, 6.06], [9.166, 4.789, 12.768], [7.812, 9.809, 10.681], [1.045, 3.868, 6.211], [2.262, 3.374, 9.822], [9.166, 0.664, 9.006], [3.33, 0.616, 7.566], [4.938, 7.411, 9.104], [8.417, 6.017, 13.523], [4.761, 0.127, 7.026], [6.056, 0.595, 12.119], [9.307, 3.446, 13.614], [5.347, 4.935, 7.686], [3.51, 0.831, 11.882], [4.253, 4.158, 8.595], [0.201, 5.262, 12.445], [7.31, 9.97, 7.242], [10.215, 9.989, 11.213], [9.274, 9.651, 9.947], [4.71, 5.647, 6.37], [8.622, 3.319, 10.324], [0.608, 2.029, 8.016], [0.932, 1.259, 5.506], [1.329, 1.14, 10.438], [3.703, 7.352, 8.048], [4.052, 4.8, 11.136], [5.804, 9.42, 7.31], [4.85, 2.512, 10.572], [1.009, 6.482, 11.833], [8.168, 1.87, 6.861], [0.958, 2.438, 9.585], [9.794, 10.191, 6.737], [4.909, 8.882, 18.812], [4.992, 6.328, 12.999], [2.206, 9.329, 11.026], [0.265, 6.257, 5.617], [1.03, 7.616, 7.69], [5.348, 8.243, 6.242], [2.071, 10.156, 7.159], [5.714, 8.797, 8.814], [7.937, 3.423, 7.234], [10.223, 3.121, 10.315], [8.584, 0.428, 7.484], [2.699, 0.313, 10.583], [3.839, 3.659, 10.035], [0.93, 9.365, 12.079], [6.418, 3.913, 7.057], [10.377, 4.962, 6.524], [2.784, 7.264, 5.632], [4.446, 7.368, 10.628], [1.276, 10.21, 13.434], [1.011, 6.393, 10.203], [2.537, 6.476, 12.323], [0.256, 6.779, 8.855], [4.868, 1.713, 11.998], [8.38, 4.561, 11.338], [2.973, 2.084, 6.936], [9.68, 8.139, 9.337], [0.846, 8.879, 5.29], [0.409, 7.867, 12.383], [8.918, 4.305, 6.279], [7.626, 0.614, 11.66], [3.455, 0.208, 24.646], [10.075, 7.205, 23.182], [5.941, 1.956, 22.882], [3.724, 5.36, 20.285], [5.938, 5.455, 22.89], [0.778, 7.768, 17.573], [8.495, 1.764, 19.19], [5.472, 1.655, 19.168], [2.72, 4.222, 16.154], [9.602, 9.317, 18.866], [0.689, 8.954, 22.89], [2.834, 9.221, 16.913], [0.687, 5.456, 22.896], [8.526, 9.214, 20.652], [7.216, 7.826, 20.043], [2.162, 1.956, 24.274], [5.069, 0.126, 17.745], [8.703, 3.704, 24.651], [8.664, 1.961, 22.687], [2.162, 1.316, 15.822], [4.381, 0.193, 21.053], [3.417, 1.963, 22.69], [4.683, 2.454, 16.654], [10.074, 3.705, 23.179], [3.613, 1.979, 20.313], [2.023, 6.129, 19.705], [8.955, 0.484, 17.633], [10.405, 1.934, 20.258], [5.939, 8.954, 22.887], [1.913, 8.947, 19.754], [7.317, 3.731, 21.019], [3.415, 8.953, 22.694], [3.453, 3.705, 24.649], [8.661, 5.454, 22.694], [2.161, 5.454, 24.279], [0.349, 7.16, 19.452], [4.539, 7.114, 21.0], [3.745, 8.913, 20.522], [2.16, 8.954, 24.278], [1.443, 10.07, 18.123], [8.703, 0.208, 24.641], [8.702, 7.205, 24.652], [7.41, 8.954, 24.275], [9.702, 7.308, 21.08], [10.078, 0.206, 23.174], [6.262, 3.704, 24.7], [3.412, 5.454, 22.692], [7.412, 1.956, 24.271], [3.452, 7.204, 24.647], [4.827, 0.206, 23.176], [6.264, 0.207, 24.7], [1.012, 3.704, 24.706], [8.536, 5.197, 20.555], [7.41, 5.454, 24.277], [7.076, 7.392, 17.033], [2.847, 9.891, 15.038], [1.014, 0.206, 24.7], [1.012, 7.207, 24.71], [6.262, 7.206, 24.703], [4.521, 3.663, 21.046], [1.766, 1.563, 20.529], [9.946, 0.201, 21.107], [4.824, 3.705, 23.175], [8.664, 8.951, 22.692], [4.517, 6.079, 18.538], [7.058, 5.434, 19.104], [0.69, 1.957, 22.887], [4.824, 7.203, 23.176], [4.02, 8.766, 13.829], [6.951, 1.908, 20.477], [9.606, 6.431, 15.982], [10.015, 3.77, 21.003], [6.282, 7.015, 18.65], [10.244, 1.553, 14.248], [8.429, 0.526, 13.061], [9.765, 5.661, 19.015], [6.874, 5.112, 15.548], [1.568, 8.01, 14.996], [2.747, 6.51, 17.001], [8.679, 1.225, 15.811], [3.039, 3.506, 18.882], [6.433, 7.898, 14.452], [2.949, 2.614, 17.112], [6.961, 10.295, 14.803], [4.333, 6.591, 15.423], [7.831, 6.645, 15.241], [0.093, 10.0, 16.487], [10.439, 8.154, 15.831], [8.796, 8.649, 15.004], [4.94, 4.188, 14.889], [7.145, 0.026, 20.97], [0.341, 1.339, 18.295], [4.912, 2.628, 13.295], [7.021, 10.392, 17.388], [4.757, 10.462, 15.74], [3.127, 0.856, 18.4]]}, "structure_after_r2SCAN": {"cell_angstrom": [10.5, 10.5, 30.0], "elements": "Si Si O O Si O O Si O Si Si Si O O O O Si Si O O O O Si O O O O O Si O Si O O O O O Si O Si O Si O O O O O O O O O Si O Si Si Si Si O Si O O O O O Si Si O O O O O O Si O Hf O Hf O O O O O O O O O Hf O Hf Hf O O O O O O Hf Hf O Hf Hf O O O O O O Hf Hf O Hf Hf Hf O O Hf O Hf O O Hf O Hf O O Hf Hf O Hf O O O O O O Hf O O O O Hf O Hf O O Ta La O O O O La O O O Ta La O Ta O Ta O La O O O O O O", "tags": "011000010001101000101101010110100101011010111000000101110001111011010101222121111121211212211212111121122221112122212222222212112221112211221111111111111111111111111111", "positions_angstrom": [[4.136, 7.156, 6.489], [4.627, 7.392, 14.219], [7.842, 1.982, 10.907], [8.192, 3.64, 8.807], [0.783, 10.255, 6.141], [3.46, 0.611, 9.173], [5.888, 6.121, 8.708], [3.91, 6.267, 11.707], [10.328, 5.417, 8.086], [1.398, 2.364, 6.635], [1.23, 7.497, 6.06], [9.043, 4.78, 12.784], [7.768, 9.776, 10.627], [1.045, 3.868, 6.211], [2.231, 3.373, 9.784], [9.166, 0.664, 9.006], [3.33, 0.616, 7.566], [4.938, 7.411, 9.104], [8.223, 5.967, 13.527], [4.761, 0.127, 7.026], [5.968, 0.539, 12.015], [9.243, 3.434, 13.618], [5.347, 4.935, 7.686], [3.435, 0.828, 11.875], [4.253, 4.158, 8.595], [0.064, 5.305, 12.466], [7.31, 9.97, 7.242], [10.152, 10.032, 11.201], [9.246, 9.647, 9.929], [4.71, 5.647, 6.37], [8.59, 3.292, 10.33], [0.608, 2.029, 8.016], [0.932, 1.259, 5.506], [1.297, 1.131, 10.407], [3.703, 7.352, 8.048], [3.961, 4.796, 11.125], [5.804, 9.42, 7.31], [4.804, 2.52, 10.585], [0.91, 6.485, 11.833], [8.168, 1.87, 6.861], [0.927, 2.44, 9.583], [9.794, 10.191, 6.737], [4.511, 8.717, 18.786], [4.851, 6.284, 13.016], [2.139, 9.324, 11.008], [0.265, 6.257, 5.617], [1.03, 7.616, 7.69], [5.348, 8.243, 6.242], [2.071, 10.156, 7.159], [5.714, 8.797, 8.814], [7.937, 3.423, 7.234], [10.196, 3.121, 10.318], [8.584, 0.428, 7.484], [2.656, 0.3, 10.564], [3.8, 3.658, 10.023], [0.852, 9.373, 12.049], [6.418, 3.913, 7.057], [10.377, 4.962, 6.524], [2.784, 7.264, 5.632], [4.409, 7.348, 10.62], [1.145, 10.209, 13.415], [0.972, 6.365, 10.206], [2.439, 6.465, 12.311], [0.256, 6.779, 8.855], [4.807, 1.682, 11.985], [8.297, 4.523, 11.339], [2.973, 2.084, 6.936], [9.678, 8.144, 9.322], [0.846, 8.879, 5.29], [0.306, 7.883, 12.327], [8.918, 4.305, 6.279], [7.558, 0.56, 11.629], [3.028, 0.017, 24.64], [9.648, 7.015, 23.177], [5.514, 1.765, 22.876], [3.321, 5.168, 20.253], [5.511, 5.264, 22.884], [0.459, 7.691, 17.581], [8.102, 1.568, 19.237], [5.092, 1.452, 19.19], [2.394, 4.15, 16.175], [9.178, 9.153, 18.839], [0.262, 8.763, 22.884], [2.528, 9.169, 16.913], [0.26, 5.266, 22.89], [8.126, 9.041, 20.653], [6.773, 7.721, 20.03], [1.735, 1.766, 24.268], [4.699, -0.033, 17.724], [8.276, 3.514, 24.645], [8.237, 1.77, 22.681], [1.83, 1.263, 15.795], [3.987, 0.007, 21.05], [2.99, 1.772, 22.684], [4.36, 2.382, 16.679], [9.647, 3.515, 23.174], [3.224, 1.791, 20.313], [1.644, 5.997, 19.666], [8.575, 0.336, 17.659], [10.02, 1.743, 20.283], [5.512, 8.764, 22.881], [1.561, 8.806, 19.747], [6.945, 3.562, 21.005], [2.988, 8.763, 22.688], [3.026, 3.514, 24.643], [8.234, 5.264, 22.688], [1.734, 5.264, 24.273], [-0.053, 6.996, 19.42], [4.135, 6.918, 20.994], [3.372, 8.723, 20.522], [1.733, 8.763, 24.272], [1.106, 9.973, 18.158], [8.276, 0.017, 24.635], [8.275, 7.015, 24.647], [6.983, 8.763, 24.269], [9.289, 7.119, 21.053], [9.651, 0.015, 23.168], [5.835, 3.514, 24.694], [2.985, 5.264, 22.687], [6.984, 1.766, 24.265], [3.025, 7.014, 24.642], [4.4, 0.015, 23.17], [5.837, 0.017, 24.694], [0.585, 3.513, 24.7], [8.171, 5.011, 20.546], [6.982, 5.263, 24.272], [6.769, 7.224, 17.05], [2.583, 9.824, 15.032], [0.588, 0.016, 24.695], [0.585, 7.017, 24.704], [5.834, 7.015, 24.697], [4.12, 3.479, 21.045], [1.382, 1.308, 20.479], [9.56, 0.004, 21.104], [4.397, 3.514, 23.169], [8.237, 8.761, 22.686], [4.152, 5.901, 18.52], [6.698, 5.298, 19.117], [0.263, 1.767, 22.881], [4.397, 7.013, 23.171], [3.735, 8.658, 13.832], [6.552, 1.724, 20.529], [9.303, 6.359, 16.017], [9.64, 3.587, 21.001], [5.908, 6.863, 18.633], [10.01, 1.486, 14.367], [8.281, 0.445, 13.066], [9.409, 5.477, 18.991], [6.625, 5.002, 15.491], [1.256, 7.947, 14.986], [2.423, 6.447, 16.997], [8.337, 1.122, 15.837], [2.656, 3.372, 18.904], [6.15, 7.853, 14.53], [2.615, 2.531, 17.113], [6.678, 10.25, 14.771], [4.043, 6.483, 15.42], [7.555, 6.563, 15.237], [-0.233, 9.916, 16.511], [10.133, 8.088, 15.833], [8.496, 8.579, 15.005], [4.676, 4.083, 14.946], [6.764, -0.151, 21.029], [-0.058, 1.205, 18.314], [4.882, 2.531, 13.326], [6.642, 10.252, 17.355], [4.447, 10.417, 15.696], [2.767, 0.773, 18.361]]}, "run_times": ["melt and quench of 2 cells with the learned potential PET-MAD, 64 runs (168 atoms): 2,310 to 6,753 s each on 4 vCPUs (AMD EPYC, Intel Xeon).", "r²SCAN relaxation, 128 runs (168 atoms): 128 to 709 s each on 16 vCPUs (AMD EPYC, Intel Xeon).", "HSE06 single point, 4 runs (168 atoms): 451 to 754 s each on 16 vCPUs (AMD EPYC)."]}